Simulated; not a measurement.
{"formula": "LuCuSi", "space_group": "P6_3/mmc", "property": "relaxed structure and formation energy", "method": {"name": "r²SCAN", "program": "dft", "known_error": "On alloys and other crystals with few anions or none in our tests, it missed measured formation enthalpies by 0.05 eV per atom and volumes by 1.5% on average. Its competing phases and elements may have used one too. Put on one zero, their energies agreed within 0.13 meV per atom in nine of ten, but about one magnetic run in fifty ended in another state."}, "notes": ["A learned potential took the relaxation's first steps, and DFT finished it. No distortion of lower symmetry was looked for, except any that an order of spins or orbitals brings, so the crystal may be unstable against one.", "The hull is built from a list of measured and predicted phases of these elements, in the same method. Most of those were relaxed by a learned potential and then loosely by DFT, which in a few left the potential's cell as it was.", "In our tests the cohesive energies of 22 transition metals missed by 0.4 eV per atom on average, and a compound carries its elements' errors in proportion.", "The states at the Fermi level are averaged over about 0.1 eV.", "The formation energy is relative to hcp Lu (ferromagnetic in r²SCAN, unlike the real metal; the moments lower it by about 25 meV per atom), fcc Cu and diamond Si."], "structure": {"cell": {"a": 4.066, "c": 7.275}, "sites": [["Lu", "2a", 0, 0, 0], ["Cu", "2c", "1/3", "2/3", 0.25], ["Si", "2d", "1/3", "2/3", 0.75]], "relaxed_in": "r²SCAN", "before_relaxation": {"source": "a measured one from the Crystallography Open Database", "space_group": "P6_3/mmc", "cell": {"a": 4.13, "c": 7.04}, "sites": [["Lu", "2a", 0, 0, 0], ["Cu", "2c", "1/3", "2/3", 0.25], ["Si", "2d", "1/3", "2/3", 0.75]]}}, "values": {"formation_energy_eV_per_atom": -0.687, "energy_above_hull_meV_per_atom": 0, "cohesive_energy_eV_per_atom": 4.98, "band_gap_eV": 0.0, "states_at_fermi_level_per_eV_per_atom": 0.34, "unenhanced_sommerfeld_coefficient_mJ_per_K2_per_mol_of_atoms": 0.8, "density_g_per_cm3": 8.5, "volume_Å3_per_atom": 17.36, "magnetic_order": "none", "dimensions_of_bonding": 3, "is_polar": false, "nearest_neighbours_Å": {"Cu–Si": 2.35, "Lu–Cu": 2.97}, "neighbours": {"Lu": "6 Cu at 2.97 Å, 6 Si at 2.97 Å and 2 Lu at 3.64 Å", "Cu": "3 Si at 2.35 Å and 6 Lu at 2.97 Å", "Si": "3 Cu at 2.35 Å and 6 Lu at 2.97 Å"}, "lowest_mixture_of_other_formulas": [{"formula": "Lu3Cu4Si4", "space_group": "Immm", "share_of_atoms": 0.688, "formation_energy_eV_per_atom": -0.658, "structure_is_from": "the Materials Project"}, {"formula": "Lu3CuSi2", "space_group": "Pnma", "share_of_atoms": 0.25, "formation_energy_eV_per_atom": -0.695, "structure_is_by_analogy": true}, {"formula": "LuCu2", "space_group": "Imma", "share_of_atoms": 0.062, "formation_energy_eV_per_atom": -0.265, "structure_is_from": "the Materials Project"}], "energy_above_that_mixture_meV_per_atom": -44}, "measured": ["Measured at an unlisted temperature: a = 4.130 Å and c = 7.040 Å (Iandelli, Journal of the Less-Common Metals 90, 121, 1983; COD 1542222). The relaxed volume is 0.2% larger.", "Measured: volume 17.33 Å³/atom (diffraction)."], "notes_on_the_results": {"notes": ["Another structure of this formula, one built by analogy with a form of ScCuSi, in space group Pnma, lies 5 meV per atom above the crystal, which counts as a tie, and its volume is about 3% smaller.", "The relaxed crystal is itself among the listed phases, one from the Materials Project, and the Materials Project or the COD lists a sample in its space group.", "No lower state came from starting with parallel spins."]}, "run_times": {"relaxation_and_ground_state": ["r²SCAN single point, 5 runs (6 atoms): from 5 s (405 k-points, light settings) to 9 s (405 k-points, spin-polarised, light settings) on 4 vCPUs (AMD EPYC), summing to 40 s.", "r²SCAN relaxation (6 atoms, 405 k-points, 5 steps): 11 s on 4 vCPUs (AMD EPYC).", "r²SCAN single point with band energies (6 atoms, 600 k-points, bands at 168 k-points): 12 s on 4 vCPUs (AMD EPYC).", "Together these used 4.2 vCPU-minutes."]}}